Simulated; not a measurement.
{"formula": "CsCdScSe3", "space_group": "P2_1/m", "property": "band gap", "method": {"name": "HSE06, without phonons or spin–orbit coupling, but for the values that name the coupling", "program": "dft", "known_error": "In our tests on 150 semiconductors to which it gave 1 to 4 eV, HSE06 missed the measured gap by 0.3 eV on average, and was up to about 1 eV too narrow in ionic ones."}, "notes": ["The change that spin–orbit coupling makes to the gap is from HSE06 made self-consistent with it.", "In our tests on 16 gaps under 4 eV, HSE06 with the coupling was 0.2 eV narrower than measured on average, and it can be 1 eV narrower in an ionic crystal.", "Coordinates of k are in the reciprocal axes of the conventional cell."], "values": {"band_gap_eV": 2.68, "gap_type": "direct", "valence_top_at": "Γ", "conduction_bottom_at": "Γ", "least_direct_gap_eV": 2.68, "band_gap_with_spin_orbit_eV": 2.56, "least_direct_gap_with_spin_orbit_eV": 2.56}, "structure": {"cell": {"a": 9.13, "b": 4.105, "c": 10.36, "beta": 111.99}, "sites": [["Cs", "2e", 0.2333, 0.25, 0.2555], ["Cd", "2e", 0.0813, 0.25, 0.6176], ["Sc", "2e", 0.6679, 0.25, 0.1248], ["Se", "2e", 0.1275, 0.25, 0.8782], ["Se", "2e", 0.5191, 0.25, 0.8549], ["Se", "2e", 0.7685, 0.25, 0.4389]], "relaxed_in": "r²SCAN+rVV10", "starting_structure": "a calculated one from the Alexandria database"}, "ground_state": {"method": "r²SCAN+rVV10", "program": "dft", "energy_above_hull_meV_per_atom": 42, "band_gap_eV": 2.07, "magnetic_order": "none"}, "notes_on_the_results": {"notes": ["The conduction bands are as low at the zone-boundary point k = (0, 0, 0.5), to within 0.01 eV."]}, "run_times": {"this_property": ["HSE06 single point with band energies, 2 runs (12 atoms): 23 s (12 k-points, bands at 8 k-points) and 27 s (36 k-points, bands at 6 k-points) on 16 vCPUs (Intel Xeon).", "r²SCAN+SOC single point with band energies (12 atoms, 18 k-points, with a search for the band edges over many further k-points): 29 s on 16 vCPUs (Intel Xeon).", "HSE06+SOC single point with band energies (12 atoms, 12 k-points, bands at 1 k-point): 84 s on 32 vCPUs (Intel Xeon).", "r²SCAN single point, 2 runs (12 atoms): 10 s (32 k-points) and 27 s (120 k-points) on 4 vCPUs (Intel Xeon).", "r²SCAN single point with band energies (12 atoms, 32 k-points, bands at 69 k-points): 16 s on 16 vCPUs (Intel Xeon).", "r²SCAN single point with band energies (12 atoms, 32 k-points, bands at 20 k-points): 17 s on 4 vCPUs (Intel Xeon).", "Together these used 74 vCPU-minutes."]}}